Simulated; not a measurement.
{"formula": "Ca2V2O7", "space_group": "P-1", "property": "surface energy and band edges", "of": {"face": "(0 0 1)", "termination": "O, with O at 0.25 Å and O at 0.42 Å beneath it as cut"}, "method": {"name": "r²SCAN on a slab, with HSE06 for the band edges that are marked so", "program": "dft", "known_error": "In our tests on ten faces, ionisation energies were on average 0.4 eV off in HSE06 and 0.8 in r²SCAN, and up to 1.1 and 1.7 too low (MgO), and seven faces' affinities 0.3 and 0.4 eV off on average, and up to 0.9 and 1.2; the surface energy is untested."}, "notes": ["The band edges are the crystal's own, and leave out the face's states in the gap.", "The cut breaks 8.7 Ca–O (2.38 to 2.50 Å) and 4.4 V–O (1.86 Å) bonds per nm², for the two new faces together.", "The slab is bare and stoichiometric. A learned potential (PET-OMat) chose its cut and starting positions, from which r²SCAN relaxed it, with its middle held. A reconstruction may have been missed.", "The remaining notes are on the crystal's structure and ground state.", "In our tests on thirteen oxides of pentavalent V, the gap in r²SCAN was from 13% narrower than the measured one to 30% wider, and more often wider."], "caution": "Some of these results are doubtful; see the notes after them.", "structure": {"cell": {"a": 6.661, "b": 6.942, "c": 7.023, "alpha": 85.83, "beta": 63.81, "gamma": 82.68}, "sites": [["Ca", "2i", 0.236, 0.448, 0.2374], ["Ca", "2i", 0.244, 0.841, 0.8293], ["V", "2i", 0.2246, 0.9492, 0.3447], ["V", "2i", 0.3021, 0.3335, 0.7337], ["O", "2i", 0.0384, 0.9045, 0.63], ["O", "2i", 0.1402, 0.1809, 0.9214], ["O", "2i", 0.1555, 0.4465, 0.6036], ["O", "2i", 0.2547, 0.7861, 0.1711], ["O", "2i", 0.3643, 0.5061, 0.8603], ["O", "2i", 0.3886, 0.1294, 0.2379], ["O", "2i", 0.4524, 0.8, 0.4364]], "relaxed_in": "r²SCAN", "starting_structure": "a calculated one from the Materials Project", "slab": {"atoms": 66, "thickness_A": 18.9, "surface_cell": {"a": 6.66, "b": 6.94, "gamma": 82.7}}}, "values": {"surface_energy_J_per_m2": 0.63, "ionisation_energy_eV": 8.57, "electron_affinity_eV": 5.34, "ionisation_energy_hse06_eV": 9.34, "electron_affinity_hse06_eV": 4.78, "gap_at_face_eV": 2.41, "filled_surface_states_above_valence_top_eV": 0.81, "tensile_surface_stress_averaged_over_directions_N_per_m": 0.9, "outer_atoms_move_out_from_slab_middle_A": {"O": 0.1}}, "ground_state": {"method": "r²SCAN", "program": "dft", "energy_above_hull_meV_per_atom": 0, "magnetic_order": "none"}, "notes_on_the_results": {"notes": ["Relaxing moves O atoms by up to 1.7 Å, so the values are of a face that has rearranged, and may no longer end as it was cut.", "Another cut of this face gives 0.56 J/m²."]}, "run_times": {"this_property": ["The learned potential PET-OMat, first guess at the structure, which DFT may not use (22 atoms): 11 s on 4 vCPUs (Intel Xeon).", "The learned potential PET-OMat, screening and relaxations of candidate slabs, 3 runs (at most 128 atoms): from 1.7 min (1 face) to 9.0 min (15 faces) on 16 vCPUs (Intel Xeon), summing to 13 min.", "r²SCAN relaxation in a fixed cell, 8 runs (cell with vacuum): from 72 s (44 atoms, 9 k-points, 6 steps) to 9.5 min (110 atoms, 6 k-points, 8 steps) on 16 vCPUs, summing to 32 min.", "r²SCAN single point, 11 runs: from 8 s (22 atoms, 54 k-points) to 98 s (110 atoms, 9 k-points, cell with vacuum) on 16 vCPUs, summing to 7.3 min.", "r²SCAN single point, 4 runs: from 22 s (22 atoms, 45 k-points) to 62 s (44 atoms, 4 k-points, cell with vacuum) on 4 vCPUs (AMD EPYC), summing to 3.2 min.", "r²SCAN single point with band energies, 4 runs (bands at 20 k-points, cell with vacuum): from 68 s (66 atoms, 9 k-points) to 3.9 min (110 atoms, 9 k-points) on 16 vCPUs (AMD EPYC), summing to 7.7 min.", "r²SCAN single point with band energies, 2 runs (22 atoms, bands at 1 k-point): 8 s (3×3×3 k-mesh) and 10 s (36 k-points) on 4 vCPUs (AMD EPYC).", "HSE06 single point with band energies (22 atoms, 3×3×3 k-mesh, bands at 2 k-points): 98 s on 16 vCPUs (AMD EPYC).", "HSE06 single point, 4 runs (4 k-points, cell with vacuum): from 4.3 min (44 atoms) to 40 min (66 atoms) on 16 vCPUs (AMD EPYC), summing to 57 min.", "Together these used 32 vCPU-hours.", "These runs were for 4 cuts of its faces together."]}}